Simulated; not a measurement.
{"formula": "BaSi4O9", "space_group": "P321", "property": "refractive index and optical absorption", "method": {"name": "r²SCAN by independent particles, moved to HSE06's gap, without excitons, local fields, phonons or spin–orbit coupling", "program": "dft", "known_error": "In our tests on 54 crystals with direct gaps over 1.2 eV, it missed the refractive index measured below the gap by 3% on average, while Abbe numbers were about a quarter too high, and absorption near the edge was often only half the measured."}, "notes": ["The onsets share the error of HSE06's gap. In our tests on 19 crystals other than halides to which it gave over 6 eV, HSE06 missed the measured gap, mostly an edge of absorption, by 0.65 eV on average, and was usually too narrow.", "The remaining notes are on the crystal's structure and ground state.", "The measured crystal that matches it was made under high pressure, and may be only metastable at normal pressure.", "A real form can lie above another if it is made at high pressure or temperature. DFT can also misrank two forms, as r²SCAN puts rutile above anatase, and hcp Co above bcc.", "The gap in r²SCAN is typically 20 to 30% too narrow, by our tests."], "structure": {"cell": {"a": 11.266, "c": 4.487}, "sites": [["Ba", "3e", 0.3343, 0, 0], ["Si", "1a", 0, 0, 0], ["Si", "2d", "1/3", "2/3", 0.9032], ["Si", "3f", 0.8188, 0, 0.5], ["Si", "6g", 0.1477, 0.6649, 0.4125], ["O", "3f", 0.5289, 0, 0.5], ["O", "6g", 0.0713, 0.1491, 0.7657], ["O", "6g", 0.1114, 0.7863, 0.33], ["O", "6g", 0.186, 0.6018, 0.1308], ["O", "6g", 0.2586, 0.7406, 0.6759]], "relaxed_in": "r²SCAN", "starting_structure": "a measured one from the Crystallography Open Database"}, "values": {"refractive_index_at_long_wavelengths": 1.66, "electronic_permittivity": 2.77, "refractive_index_at_589_nm": 1.68, "refractive_index_at_589_nm_by_polarisation": {"across c": 1.68, "along c": 1.66}, "birefringence_at_long_wavelengths": 0.023, "birefringence_at_589_nm": 0.024, "abbe_number": 81, "onset_of_direct_absorption_at_1_per_μm_eV": 7.05, "onset_above_band_gap_eV": 0.6, "onset_of_direct_absorption_at_10_per_μm_eV": 8.68, "direct_absorption_at_589_nm_per_μm": 0, "efficiency_of_an_ideal_solar_cell_0.5_μm_thick_by_direct_absorption_percent": 0.0}, "ground_state": {"method": "r²SCAN", "program": "dft", "energy_above_hull_meV_per_atom": 30, "magnetic_order": "none"}, "notes_on_the_results": {"notes": ["Every transition is moved up by 1.14 eV, which makes the least direct gap 6.45 eV, as in HSE06. That is also its band gap.", "The transition across r²SCAN's least direct gap, at Γ, is weak: its Kane energy 2|p|²/m is 0.02 eV, as a mean over polarisations (0.00 across c and 0.05 along c). The first transition at that point whose mean Kane energy is 1 eV or more lies 0.85 eV higher.", "Direct absorption that is under 1 per μm, but can still matter in a thick piece, begins at the least direct gap of 6.45 eV.", "Some polarisation reaches 1 per μm at 6.97 eV, and at 7.59 eV all of them do, a spread of 0.62 eV. By axis, it is first reached at 6.97 eV across c and 7.59 eV along c.", "Up to 13 eV, the mean ε₂, smoothed, has peaks of 3.2 at 11.0 eV and 3.2 at 12.2 eV.", "The remaining notes are on the crystal's structure and ground state.", "The crystal's relaxation began in space group P3 with 42 atoms in the primitive cell, and ended within 0.03 Å of the higher symmetry of space group P321.", "Another structure of this formula, one from the Materials Project in space group P-6c2, lies 21 meV per atom below the crystal."]}, "run_times": {"this_property": ["HSE06 single point with band energies (42 atoms, 20 k-points, bands at 1 k-point): 2.4 min on 16 vCPUs (AMD EPYC).", "r²SCAN single point with independent-particle optics, 2 runs (42 atoms, 45 k-points): 80 s (1 k-point for the optics, 88 empty bands) and 29 min (127 empty bands) on 4 vCPUs (Intel Xeon).", "Together these used 2.7 vCPU-hours."]}}